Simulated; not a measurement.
{"formula": "BaRh2Ge4S6", "space_group": "Pbca", "property": "point defect", "of": {"defect": "Ge vacancy", "site": ["Ge", "8c", 0.0815, 0.6234, 0.9187]}, "method": {"name": "r²SCAN supercell at one k-point, searched from several starting structures in PBEsol, corrected for its size, and set against HSE06's band edges", "program": "VASP 6.6.1, with our DFT code for the band edges and the permittivity, and pydefect 0.10.1 for the correction"}, "notes": ["Two or more of the vacancy's holes can bond the anions around it in many ways, and the search began from few of those. In our tests on cations' vacancies a wider one lowered some states by over 1 eV, and changed the stable charges of 25 of 38, mostly by adding a positive one low in the gap. So at the charges that hold that many holes the energy may be too high, and a stable charge or a level may be missing or wrong.", "The remaining notes are on the crystal's structure and ground state.", "The gap in r²SCAN is typically 20 to 30% too narrow, by our tests."], "caution": "Some of these results are doubtful; see the notes after them.", "structure": {"cell": {"a": 5.93, "b": 29.333, "c": 5.989}, "sites": [["Ba", "4a", 0, 0, 0], ["Rh", "8c", 0.0126, 0.2005, 0.4953], ["Ge", "8c", 0.0815, 0.6234, 0.9187], ["Ge", "8c", 0.1101, 0.6841, 0.3799], ["S", "8c", 0.0041, 0.5516, 0.0044], ["S", "8c", 0.0119, 0.1135, 0.9625], ["S", "8c", 0.1258, 0.2233, 0.8813]], "relaxed_in": "r²SCAN", "starting_structure": "a measured one from the Crystallography Open Database"}, "values": {"host_band_gap_eV": 2.06, "stable_charges": [0, -2], "further_charges_may_be_stable": true, "transition_levels": [{"charges": "0/-2", "above_valence_band_eV": 1.37, "below_conduction_band_eV": 0.69}], "formation_energy_with_fermi_level_at_valence_band_top_eV": {"+2": 1.6, "+1": 1.54, "0": 1.46, "-1": 3.12, "-2": 4.19}, "formation_energy_with_fermi_level_in_mid_gap_eV": 1.46, "growth_for_these_energies": {"favours_the_defect": "most", "chemical_potentials_from_elements_at_0_K_eV": {"Ge": -0.6}, "in_equilibrium_with": ["the phases into which the crystal would decompose, in its place", "solid Rh₂Ge₃S₃ from the Materials Project", "solid Rh₂S₃ from the Materials Project"]}, "opposite_growth": {"chemical_potentials_from_elements_at_0_K_eV": {"Ge": 0.0}, "in_equilibrium_with": ["the phases into which the crystal would decompose, in its place", "elemental Ge"], "adds_to_formation_energy_eV": 0.6}, "capture_of_a_carrier": {"charge_before": -2, "captures": "hole", "zero_phonon_line_eV": 1.08, "relaxation_energy_eV": 0.19, "mean_phonon_energy_meV": 23, "huang_rhys_factor": 8.5, "classical_barrier_to_nonradiative_capture_eV": 1.02, "emission_peak_if_radiative_eV": 0.89, "emission_width_at_300_K_eV": 0.24}}, "ground_state": {"method": "r²SCAN", "program": "our DFT code", "energy_above_hull_meV_per_atom": 13, "magnetic_order": "none"}, "notes_on_the_results": {"notes": ["Charges from +2 to −2 were calculated, in a supercell of 104 atoms whose images lie 8.4 Å apart. There, at one mean-value k-point, away from Γ, VASP relaxed 15 defect structures with PBEsol, and then, with r²SCAN, the best at each charge that the defect held. A relaxation stops, often at its first step in the second functional, once it is predicted to gain under 4 meV more in the first or 8 meV in the second, and that gain is counted. One that runs out of steps may have up to 50 meV left. The size correction (after Kumagai and Oba) uses a static permittivity of 16.2 to 18.6 by axis. Of two sites it is on the one that is lowest at a charge of 0, by 1.37 eV in PBEsol. Its other charges were started only there, and on another site its levels may differ.", "Aligned by the mean electrostatic potential, HSE06's valence-band top lies 0.27 eV below r²SCAN's, and its conduction-band bottom 0.20 eV above r²SCAN's, whose gap is 1.59 eV with the supercell's settings. Unless it is said below, a deep level stays put while those edges move, so its depth changes by that edge's shift.", "The level (0/−2) takes more than one electron at once (negative U), and there the charge −1 lies 0.29 eV higher. No positive state was found to be stable in the gap (though the crossing (+1/0) lies only 0.08 eV inside the valence band).", "At a charge of 0, one S atom nearby moves 1.6 Å towards the site, and then has 1 S at 2.07 Å, 1 Rh at 2.43 Å and 1 Ge at 2.46 Å. At a charge of −2, one S atom nearby moves 1.1 Å towards the site, and then has 2 Ge at 2.33 to 2.44 Å and 1 Rh at 2.62 Å.", "These energies put the crystal 13 meV per atom above its competing phases of other formulas, which is within the functional's error, so it is taken as level with them, which narrows the chemical potentials' range or fixes them.", "At a charge of −2 the defect can capture a hole from the valence-band top, which frees 1.08 eV. The atoms then move, by 2.7 amu^½ Å in mass-weighted distance, and give 0.19 eV to phonons, so the emission peaks at 0.89 eV. By the forces that set off that motion, the phonons' mean energy is 23 meV, and so the Huang–Rhys factor is 8.5. That makes the band 0.16 eV wide at half its height in the cold, and 0.24 eV at 300 K. The two states' parabolas cross 1.0 eV up, which is the classical barrier to capture without light. Any error in HSE06's gap passes into these energies. This capture is at the level (−1/−2), 1.08 eV above the valence-band top and 0.98 eV below the conduction-band bottom. That isn't among the levels above, since the state at a charge of −1 misses being stable by 0.29 eV where it comes nearest. In that state, with one unpaired electron and 54% of the atoms' spin on one S, one S atom nearby moves 1.1 Å towards the site, and then has 2 Ge at 2.33 to 2.49 Å and 1 Rh at 2.61 Å. Stiff modes rule the phonons' mean energy, so the Huang–Rhys factor is a lower bound. In our tests in GaN, this method's emission peaks were 0.15 to 0.9 eV too low.", "At a charge of +2 and +1, where it isn't stable, the last carriers may be the band's own, which only so small a cell holds near the defect. Only the nearest neighbours are listed, so longer bonds may be left out."], "on_the_method": {"known_error": "This sort of defect wasn't checked systematically, but donors' levels deeper than 0.1 eV were 0.4 eV from measured ones on average, and anion vacancies' 0.6 eV; formation energies were 0.5 eV off for Schottky and Frenkel pairs, nearly all in halides, and a like calculation of neutral oxygen vacancies was 0.8 eV off."}}, "run_times": {"this_property": ["Our DFT code, r²SCAN single point (52 atoms, 18 k-points): 15 s on 16 vCPUs (AMD EPYC).", "Our DFT code, HSE06 single point with band energies (52 atoms, 9 k-points, bands at 2 k-points): 5.7 min on 32 vCPUs (AMD EPYC).", "Our DFT code, r²SCAN single point with band energies (52 atoms, 25 k-points, bands at 4 k-points): 20 s on 16 vCPUs (AMD EPYC).", "Our DFT code, r²SCAN DFPT Γ-point phonons, permittivity and Born charges with their ground state (52 atoms, 25 k-points, further k-points of its own for the field's response): 12 min on 16 vCPUs (AMD EPYC).", "pydefect, finite-size charge corrections, 17 runs: 2 to 4 s each on 4 vCPUs, summing to 47 s.", "Its runs, timed or not, include those on the perfect crystal, and any on an element, but not those behind its hull of competing phases."]}}